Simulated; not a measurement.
{"formula": "InWO4Cl", "space_group": "C2/m", "property": "relaxed structure and formation energy", "method": {"name": "r²SCAN", "program": "dft", "known_error": "On oxides and halides in our tests, it missed measured formation enthalpies by 0.07 eV per atom and volumes by 1% on average. Its competing phases and elements may have used any of our builds. Put on one zero, their energies agreed within 0.13 meV per atom in nine of ten, but about one magnetic run in fifty ended in another state."}, "notes": ["The values with spin–orbit coupling rest on a further run, with no atom moved. All the others leave it out.", "The hull is built from a list of measured and predicted phases of these elements, in the same method. Most of those were relaxed by a learned potential and then loosely by DFT, which in a few left the potential's cell as it was.", "In our tests the cohesive energies of 22 transition metals missed by 0.4 eV per atom on average, and a compound carries its elements' errors in proportion.", "A label such as O1 counts that element's sites, in the structure's order.", "Our list of phases has no other structure of this formula, so none was compared.", "In a wide-gap oxide of Ti, V, Nb, Ta, Mo or W, the gap in r²SCAN is typically 0 to 15% below the measured edge of absorption, by our tests."], "values": {"formation_energy_eV_per_atom": -2.02, "energy_above_hull_meV_per_atom": 13, "cohesive_energy_eV_per_atom": 5.31, "band_gap_eV": 4.62, "gap_is_direct": false, "least_direct_gap_eV": 4.64, "density_g_per_cm3": 4.89, "volume_Å3_per_atom": 19.31, "magnetic_order": "none", "formation_energy_with_spin_orbit_eV_per_atom": -2.012, "band_gap_with_spin_orbit_eV": 4.61, "least_direct_gap_with_spin_orbit_eV": 4.63, "dimensions_of_bonding": 3, "is_polar": false, "nearest_neighbours_Å": {"W–O": 1.77, "In–O": 2.13, "In–Cl": 2.53}, "neighbours": {"In": "4 O (3 at 2.13 and 1 at 2.16 Å) and 2 Cl at 2.53 Å [InO₄Cl₂ octahedron, angles 84 to 97°]", "W": "4 O (3 at 1.77 and 1 at 1.78 Å) [WO₄ tetrahedron]", "O1": "1 W at 1.77 Å and 1 In at 2.13 Å (W–O–In 166°)", "O2": "1 W at 1.78 Å and 1 In at 2.16 Å (W–O–In 145°)", "O3": "1 W at 1.77 Å and 1 In at 2.13 Å (W–O–In 150°)", "Cl": "2 In at 2.53 Å (95° apart)"}, "shortest_distances_of_other_pairs_Å": {"In–In": 3.73, "In–W": 3.76}, "lowest_mixture_of_other_formulas": [{"formula": "WO3", "space_group": "Pbcn", "share_of_atoms": 0.571, "formation_energy_eV_per_atom": -2.313, "structure_is_from": "the Materials Project"}, {"formula": "InOCl", "space_group": "Pmmn", "share_of_atoms": 0.429, "formation_energy_eV_per_atom": -1.661, "structure_is_from": "the Materials Project"}], "energy_above_that_mixture_meV_per_atom": 13}, "structure": {"cell": {"a": 9.276, "b": 7.095, "c": 9.352, "beta": 118.54}, "sites": [["In", "4i", 0.0422, 0, 0.2162], ["W", "4i", 0.3085, 0, 0.6708], ["O", "4i", 0.1294, 0, 0.6933], ["O", "4i", 0.2476, 0, 0.4595], ["O", "8j", 0.0702, 0.2979, 0.2365], ["Cl", "4i", 0.2061, 0, 0.0639]], "relaxed_in": "r²SCAN", "before_relaxation": {"source": "a calculated one from the Alexandria database", "space_group": "C2/m", "cell": {"a": 9.542, "b": 7.22, "c": 9.522, "beta": 119.71}, "sites": [["In", "4i", 0.0384, 0, 0.214], ["W", "4i", 0.3092, 0, 0.6753], ["O", "4i", 0.1341, 0, 0.7018], ["O", "4i", 0.2412, 0, 0.4605], ["O", "8j", 0.067, 0.2971, 0.2325], ["Cl", "4i", 0.2043, 0, 0.0699]]}}, "notes_on_the_results": {"notes": ["DFT reaches this structure both by itself and after a learned potential has taken the relaxation's first steps. No distortion of lower symmetry was looked for, except any that an order of spins or orbitals brings, so the crystal may be unstable against one.", "Through its 4 O and 2 Cl, In shares an edge with 1 In, and corners with 4 W. Through its 4 O, W shares corners with 4 In.", "The formation energy is relative to tetragonal In, bcc W, O₂ molecules and Cl₂ molecules.", "No moments survive from a start with parallel spins.", "The band gap is indirect, from a point near k = (0.08, 0, 0.16) to the zone-boundary point k = (0, 0, 0.5). At their nearest, the two edges' k-points lie 0.24 Å⁻¹ apart. The least direct gap lies at a point near k = (0.03, 0, 0.36). Here k is in the reciprocal axes of the conventional cell."]}, "run_times": {"relaxation_and_ground_state": ["The learned potential PET-MAD, first guess at the structure, which DFT may not use (14 atoms): 18 s on 4 vCPUs (AMD EPYC).", "r²SCAN single point, 3 runs (14 atoms): from 7 s (30 k-points) to 21 s (45 k-points, spin-polarised) on 4 vCPUs (Intel Xeon), summing to 43 s.", "r²SCAN single point (14 atoms, 180 k-points): 4 s on 16 vCPUs (AMD EPYC).", "r²SCAN relaxation (14 atoms, 45 k-points, 7 steps): 12 s on 16 vCPUs (Intel Xeon).", "r²SCAN relaxation (14 atoms, 24 k-points, 5 steps): 15 s on 4 vCPUs (Intel Xeon).", "r²SCAN single point with band energies (14 atoms, 45 k-points, bands at 79 k-points): 8 s on 16 vCPUs (Intel Xeon).", "r²SCAN single point with band energies, 2 runs (14 atoms, 45 k-points): 12 s (bands at 26 k-points) and 14 s (bands at 45 k-points) on 4 vCPUs (Intel Xeon).", "r²SCAN+SOC single point with band energies (14 atoms, 30 k-points, bands at 14 k-points): 11 s on 16 vCPUs (Intel Xeon).", "Together these used 16 vCPU-minutes."]}}